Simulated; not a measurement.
{"formula": "ZnB2C8N8", "space_group": "P-3m1", "property": "infrared spectrum", "method": {"name": "r²SCAN+rVV10, from the harmonic vibrations at Γ and the Born charges, with the response to a field in r²SCAN", "program": "dft", "known_error": "In our tests of r²SCAN on 200 measured infrared and Raman lines of 41 crystals, half of the frequencies were within 1.6% and nine in ten within 7%, soft ones worst, but no intensity was compared with a measurement."}, "notes": ["By symmetry, the optical modes are 7A1g + 9Eg, seen in Raman spectra alone; 7A2u + 9Eu, seen in infrared spectra alone; and 2A1u + 2A2g, seen in neither.", "Only a few kinds of bond are examined in naming a mode's motion, so it may also stretch others.", "The lines are at their harmonic, transverse frequencies. Stability away from Γ wasn't calculated. Intensities are areas, averaged over directions and for a mole of the formula as it's written. A relative one has the largest as 100, and is null where symmetry forbids the line. Brackets give the direction of the field that is absorbed. Only the main shares of the kinetic energy are given.", "The remaining notes are on the crystal's structure and ground state.", "The gap in r²SCAN+rVV10 is typically 20 to 30% too narrow, by our tests."], "values": {"infrared_active_lines": 16, "strongest_line_cm-1": 963, "its_intensity_km_per_mol": 598, "total_intensity_km_per_mol": 1656, "highest_polar_longitudinal_frequency_cm-1": 2344, "lines": [{"frequency_cm-1": 62, "symmetry": "A2g", "relative_intensity": null, "raman_active": false, "kinetic_energy": "N 75%, C 25%", "motion": "turns BC₄N₄ groups"}, {"frequency_cm-1": 79, "symmetry": "Eg", "relative_intensity": null, "raman_active": true, "kinetic_energy": "N 66%, C 29%", "motion": "shifts BC₄N₄ groups"}, {"frequency_cm-1": 101, "symmetry": "Eg", "relative_intensity": null, "raman_active": true, "kinetic_energy": "N 75%, C 24%", "motion": "turns BC₄N₄ groups"}, {"frequency_cm-1": 113, "symmetry": "Eu (⊥ c)", "relative_intensity": 18, "raman_active": false, "kinetic_energy": "N 74%"}, {"frequency_cm-1": 128, "symmetry": "A1u", "relative_intensity": null, "raman_active": false, "kinetic_energy": "N 69%, C 31%", "motion": "turns BC₄N₄ groups"}, {"frequency_cm-1": 129, "symmetry": "A1g", "relative_intensity": null, "raman_active": true, "kinetic_energy": "C 54%, N 30%, B 16%", "motion": "shifts BC₄N₄ groups"}, {"frequency_cm-1": 164, "symmetry": "A2u (∥ c)", "relative_intensity": 8, "raman_active": false, "kinetic_energy": "Zn 71%, C 16%"}, {"frequency_cm-1": 167, "symmetry": "Eu (⊥ c)", "relative_intensity": 7, "raman_active": false, "kinetic_energy": "N 52%, C 25%, Zn 21%"}, {"frequency_cm-1": 172, "symmetry": "Eg", "relative_intensity": null, "raman_active": true, "kinetic_energy": "N 59%, C 30%", "motion": "bends BC₄N₄ groups"}, {"frequency_cm-1": 189, "symmetry": "Eu (⊥ c)", "relative_intensity": 34, "raman_active": false, "kinetic_energy": "N 57%, Zn 34%", "motion": "bends BC₄N₄ groups"}, {"frequency_cm-1": 211, "symmetry": "A2u (∥ c)", "relative_intensity": 16, "raman_active": false, "kinetic_energy": "N 79%", "motion": "bends BC₄N₄ groups"}, {"frequency_cm-1": 246, "symmetry": "Eg", "relative_intensity": null, "raman_active": true, "kinetic_energy": "N 86%", "motion": "bends BC₄N₄ groups"}, {"frequency_cm-1": 259, "symmetry": "Eu (⊥ c)", "relative_intensity": 0, "raman_active": false, "kinetic_energy": "N 52%, C 32%", "motion": "bends BC₄N₄ groups"}, {"frequency_cm-1": 261, "symmetry": "A1g", "relative_intensity": null, "raman_active": true, "kinetic_energy": "N 92%", "motion": "bends BC₄N₄ groups"}, {"frequency_cm-1": 335, "symmetry": "Eg", "relative_intensity": null, "raman_active": true, "kinetic_energy": "C 73%, N 27%", "motion": "bends BC₄N₄ groups"}, {"frequency_cm-1": 340, "symmetry": "A2g", "relative_intensity": null, "raman_active": false, "kinetic_energy": "C 75%, N 25%", "motion": "bends BC₄N₄ groups"}, {"frequency_cm-1": 348, "symmetry": "A1u", "relative_intensity": null, "raman_active": false, "kinetic_energy": "C 69%, N 31%", "motion": "bends BC₄N₄ groups"}, {"frequency_cm-1": 349, "symmetry": "Eu (⊥ c)", "relative_intensity": 2, "raman_active": false, "kinetic_energy": "C 59%, N 41%", "motion": "bends BC₄N₄ groups"}, {"frequency_cm-1": 512, "symmetry": "Eg", "relative_intensity": null, "raman_active": true, "kinetic_energy": "C 76%, N 23%", "motion": "bends BC₄N₄ groups"}, {"frequency_cm-1": 514, "symmetry": "Eu (⊥ c)", "relative_intensity": 16, "raman_active": false, "kinetic_energy": "C 75%, N 24%", "motion": "bends BC₄N₄ groups"}, {"frequency_cm-1": 514, "symmetry": "A2u (∥ c)", "relative_intensity": 8, "raman_active": false, "kinetic_energy": "C 75%, N 25%", "motion": "bends BC₄N₄ groups"}, {"frequency_cm-1": 516, "symmetry": "A1g", "relative_intensity": null, "raman_active": true, "kinetic_energy": "C 71%, N 29%", "motion": "bends BC₄N₄ groups"}, {"frequency_cm-1": 538, "symmetry": "Eg", "relative_intensity": null, "raman_active": true, "kinetic_energy": "C 91%", "motion": "bends BC₄N₄ groups"}, {"frequency_cm-1": 539, "symmetry": "Eu (⊥ c)", "relative_intensity": 0, "raman_active": false, "kinetic_energy": "C 92%", "motion": "bends BC₄N₄ groups"}, {"frequency_cm-1": 543, "symmetry": "A2u (∥ c)", "relative_intensity": 3, "raman_active": false, "kinetic_energy": "N 55%, C 44%", "motion": "stretches B–C symmetrically"}, {"frequency_cm-1": 568, "symmetry": "A1g", "relative_intensity": null, "raman_active": true, "kinetic_energy": "N 55%, C 45%", "motion": "stretches B–C symmetrically"}, {"frequency_cm-1": 960, "symmetry": "Eg", "relative_intensity": null, "raman_active": true, "kinetic_energy": "B 81%", "motion": "stretches B–C antisymmetrically"}, {"frequency_cm-1": 963, "symmetry": "Eu (⊥ c)", "relative_intensity": 100, "raman_active": false, "kinetic_energy": "B 80%", "motion": "stretches B–C antisymmetrically"}, {"frequency_cm-1": 965, "symmetry": "A1g", "relative_intensity": null, "raman_active": true, "kinetic_energy": "B 80%", "motion": "stretches B–C antisymmetrically"}, {"frequency_cm-1": 965, "symmetry": "A2u (∥ c)", "relative_intensity": 47, "raman_active": false, "kinetic_energy": "B 81%", "motion": "stretches B–C antisymmetrically"}, {"frequency_cm-1": 2306, "symmetry": "A1g", "relative_intensity": null, "raman_active": true, "kinetic_energy": "C 59%, N 41%", "motion": "stretches C–N"}, {"frequency_cm-1": 2306, "symmetry": "A2u (∥ c)", "relative_intensity": 0, "raman_active": false, "kinetic_energy": "C 59%, N 41%", "motion": "stretches C–N"}, {"frequency_cm-1": 2337, "symmetry": "Eg", "relative_intensity": null, "raman_active": true, "kinetic_energy": "C 58%, N 42%", "motion": "stretches C–N"}, {"frequency_cm-1": 2339, "symmetry": "Eu (⊥ c)", "relative_intensity": 17, "raman_active": false, "kinetic_energy": "C 57%, N 42%", "motion": "stretches C–N"}, {"frequency_cm-1": 2344, "symmetry": "A2u (∥ c)", "relative_intensity": 0, "raman_active": false, "kinetic_energy": "C 58%, N 42%", "motion": "stretches C–N"}, {"frequency_cm-1": 2345, "symmetry": "A1g", "relative_intensity": null, "raman_active": true, "kinetic_energy": "C 58%, N 42%", "motion": "stretches C–N"}]}, "structure": {"cell": {"a": 7.463, "c": 5.876}, "sites": [["Zn", "1a", 0, 0, 0], ["B", "2d", "1/3", "2/3", 0.3631], ["C", "2d", "1/3", "2/3", 0.6319], ["C", "6i", 0.2181, 0.7819, 0.2711], ["N", "2d", "1/3", "2/3", 0.828], ["N", "6i", 0.1347, 0.8653, 0.2042]], "relaxed_in": "r²SCAN+rVV10", "starting_structure": "a calculated one from the Materials Project"}, "ground_state": {"method": "r²SCAN+rVV10", "program": "dft", "energy_above_hull_meV_per_atom": 556, "magnetic_order": "none"}, "notes_on_the_results": {"notes": ["The Born charges, as means over directions and each element's atoms, are 2.67 for Zn, 1.12 for B, −0.05 for C and −0.56 for N. A line's dipole needn't follow from the mean Born charges, since their principal values run from −0.96 to −0.37 for N."]}, "run_times": {"this_property": ["r²SCAN+rVV10 finite-difference Γ-point phonons with their ground state (19 atoms, 36 k-points): 38 s on 16 vCPUs (Intel Xeon).", "r²SCAN DFPT permittivity and Born charges with their ground state (19 atoms, 36 k-points, further k-points of its own for the field's response): 49 s on 4 vCPUs (AMD EPYC 7R43).", "Together these used 13 vCPU-minutes."]}}